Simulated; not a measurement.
{"formula": "Tl2S", "space_group": "R3", "property": "relaxed structure and ground state", "method": {"name": "revPBE+D3", "program": "dft", "in_general": "The crystal is relaxed with density functional theory in a plane-wave PAW code, using revPBE+D3, with spin. That is revPBE, a GGA functional, with the D3(BJ) correction for dispersion forces. DFT starts from a learned potential's guess (PET-MAD or PET-OMat) where that lies near the starting structure, and from the starting structure too where the guess goes far. A few collinear magnetic orders are tried wherever a moment survives, and the relaxation keeps the starting symmetry unless such an order lowers it. All this is at 0 K, for perfectly ordered crystals, without zero-point energy, spin–orbit coupling or a Hubbard U.", "caveats": ["Spin–orbit coupling, which is left out, may narrow or close this gap. In our tests on 202 insulators with thallium, pooled over methods from PBE and r²SCAN to hybrids and G₀W₀, it took 0.15 eV off the gap in the median, and up to 1.0."]}, "structure": {"cell": {"a": 12.303, "c": 18.003}, "sites": [["Tl", "9b", 0.0763, 0.87, 0], ["Tl", "9b", 0.095, 0.5663, 0.9837], ["Tl", "9b", 0.0974, 0.5713, 0.3153], ["Tl", "9b", 0.1959, 0.4282, 0.85], ["Tl", "9b", 0.2074, 0.0777, 0.8339], ["Tl", "9b", 0.2079, 0.0804, 0.4993], ["S", "3a", 0, 0, 0.1092], ["S", "3a", 0, 0, 0.3914], ["S", "3a", 0, 0, 0.7261], ["S", "9b", 0.0018, 0.6607, 0.1088], ["S", "9b", 0.0064, 0.3405, 0.7243]], "relaxed_in": "revPBE+D3", "starting_structure": "a measured one from the Crystallography Open Database", "before_relaxation": {"space_group": "R3", "cell": {"a": 12.15, "c": 18.19}, "sites": [["Tl", "9b", 0.0773, 0.8743, 0], ["Tl", "9b", 0.0935, 0.562, 0.9812], ["Tl", "9b", 0.0948, 0.5679, 0.3122], ["Tl", "9b", 0.1986, 0.426, 0.8494], ["Tl", "9b", 0.2045, 0.0791, 0.8298], ["Tl", "9b", 0.2066, 0.0821, 0.496], ["S", "3a", 0, 0, 0.1146], ["S", "3a", 0, 0, 0.3859], ["S", "3a", 0, 0, 0.7187], ["S", "9b", 0.0025, 0.663, 0.105], ["S", "9b", 0.0099, 0.3425, 0.7248]]}}, "values": {"volume_Å3_per_atom": 29.13, "density_g_per_cm3": 8.38, "formation_energy_eV_per_atom": -0.362, "band_gap_eV": 0.95, "least_direct_gap_eV": 1.13, "magnetic_order": "none"}, "measured": ["Measured at an unlisted temperature: a = 12.150 Å and c = 18.190 Å (Giester et al., Journal of Solid State Chemistry, 2002; COD 9012277). The relaxed volume is 1.5% larger. In the measured cell, the relaxed fractional coordinates put every atom within 0.14 Å of its measured place."], "notes_on_the_results": {"notes": ["Relaxed Tl₂S: space group R3, 27 atoms in the primitive cell, 29.13 Å³ per atom, 8.38 g/cm³", "Neighbours: Tl1, Tl2 and Tl4 have 3 S at 2.86 to 3.03 Å and 4 Tl at 3.50 to 3.74 Å. Tl3 and Tl5 have 3 S at 2.86 to 3.08 Å and 5 Tl at 3.54 to 3.82 Å. Tl6 has 3 S (1 at 2.87, 1 at 2.95 and 1 at 2.96 Å) and 3 Tl (1 at 3.57 and 2 at 3.63 Å). S1, S2, S3 and S5 have 6 Tl at 2.86 to 3.03 Å [STl₆ octahedron, angles 72 to 109°]. S4 has 6 Tl at 2.86 to 3.08 Å [STl₆ octahedron, angles 71 to 110°].", "The strongest bonds, judged by their lengths, form layers, and the shortest contact between those is Tl–Tl at 3.50 Å.", "DFT ends in this structure both from the starting structure and from a learned potential's guess.", "Formation energy: −0.362 eV per atom, from hcp Tl (space group P6_3/mmc) and orthorhombic S₈ (space group Fddd).", "Magnetism: no moments survive from a start with parallel spins.", "Band gap (revPBE+D3): 0.95 eV, indirect, from Γ to a point near k = (0.27, 0.17, 0.61). The least direct gap is 1.13 eV, at a point near k = (0.15, 0.15, 0.44). Spin–orbit coupling, which is left out, may narrow or close this gap. In our tests on 202 insulators with thallium, pooled over methods from PBE and r²SCAN to hybrids and G₀W₀, it took 0.15 eV off the gap in the median, and up to 1.0. Here k is in the reciprocal axes of the conventional cell."]}, "run_times": {"this_calculation": ["The learned potential PET-MAD, first guess at the structure, which DFT may not use (27 atoms): 13 s on 4 vCPUs (AMD EPYC).", "revPBE+D3 single point, 2 runs (27 atoms, 3×3×3 k-mesh, spin-polarised): 33 to 34 s each on 16 vCPUs.", "revPBE+D3 relaxation, 3 runs (27 atoms): from 9 s (3×3×3 k-mesh, 5 steps) to 43 s (50 k-points, 7 steps) on 16 vCPUs (AMD EPYC), summing to 71 s.", "revPBE+D3 single point with band energies, 4 runs (27 atoms, 3×3×3 k-mesh): from 12 s (bands at 19 k-points) to 64 s (bands at 60 k-points) on 16 vCPUs (AMD EPYC), summing to 2.0 min.", "s-dftd3, D3 dispersion energies at several volumes (27 atoms): 1 s on 4 vCPUs (AMD EPYC).", "Together these used 70 vCPU-minutes."]}}